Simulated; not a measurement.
{"formula": "Fr2RbYbCl6", "space_group": "Fm-3m", "property": "a calculation that gave no result", "of": {"calculation": "an absorption spectrum", "settings": {"gap": "HSE06", "wavelength": 589, "thickness": 500}}, "method": {"name": "an absorption spectrum, for the crystal as relaxed in r²SCAN+rVV10", "program": "dft"}, "notes": ["The remaining notes are on the crystal's structure and ground state.", "Nearly all the compounds of Fr from which the hull is built are copies of like elements' compounds, so a missing competing phase is likelier than usual.", "r²SCAN binds trivalent Yb too weakly, by about 0.6 eV for each Yb atom beyond its usual error, and divalent YbCl₂ by 0.4, in our tests against measurement. It also puts Yb's filled 4f levels too high, which narrows the gap of a compound of divalent Yb or closes it.", "Beside the open 4f shell of trivalent Ce, Eu or Yb, the gap in r²SCAN+rVV10 usually opens at the 4f levels, and was 4 to 8 times too narrow in our tests on five oxides.", "With spin–orbit coupling a gap in r²SCAN+rVV10 is usually too narrow, so it needn't be nearer the real one than the gap without.", "r²SCAN+rVV10 can choose the wrong magnetic order, or give one to a crystal that really has none."], "caution": "The crystal's structure or ground state is in some doubt; see the notes after the results.", "structure": {"cell": {"a": 11.258}, "sites": [["Fr", "8c", 0.25, 0.25, 0.25], ["Rb", "4a", 0, 0, 0], ["Yb", "4b", 0.5, 0.5, 0.5], ["Cl", "24e", 0.2706, 0, 0]], "relaxed_in": "r²SCAN+rVV10", "starting_structure": "a guess, made by putting other elements into another crystal's structure, with its cell estimated from like compounds, by learned potentials and a fit to DFT's volumes"}, "ground_state": {"method": "r²SCAN+rVV10", "program": "dft", "energy_above_hull_meV_per_atom": 17, "magnetic_order": "ferromagnetic", "kind_of_order_is_decided_in_this_method": false}, "notes_on_the_results": {"notes": ["The electrons settled in another state when the spectrum was calculated.", "The remaining notes are on the crystal's structure and ground state.", "The magnetic order is undecided, since the lowest states are too close to rank with confidence. The spins lie 7.9 Å or more apart and hardly couple, so they would be paramagnetic at all but the lowest temperatures.", "A distortion to a lower symmetry strains the crystal by up to 1.5%, which is averaged out in the structure that is given."]}, "run_times": {"this_calculation": ["r²SCAN+rVV10 single point with independent-particle optics, 2 runs (10 atoms, 5×5×5 k-mesh, spin-polarised): 92 s (1 k-point for the optics, 23 empty bands) and 4.5 min (66 empty bands, k·p interpolation between the k-points) on 16 vCPUs (Intel Xeon)."]}}